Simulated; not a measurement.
{"formula": "ZnCo2Te4", "space_group": "Fd-3m", "property": "phonon spectrum", "method": {"name": "harmonic phonons by finite displacements in r²SCAN", "program": "The DFT code for the forces and phonopy 4.13 for the interpolation, with our own scripts for the force constants and sums", "known_error": "In our tests on crystals that r²SCAN makes metals without moments, the entropy at 298 K was typically 2% from the measured one and at worst 13% too low (13 crystals), the highest optical frequency at Γ, without any longitudinal shift, typically 4% and at worst 14% (14), and the zone's boundary wasn't tested."}, "notes": ["The force constants are from frozen waves at 3 distinct wavevectors, on a superlattice that is at least 15 Å across.", "The electrons are smeared by 0.15 eV, which weakens any anomaly that comes from the Fermi surface.", "The sums over the modes are given whether or not the crystal survives to each temperature, and leave out anharmonicity, thermal expansion and the electrons' part.", "The k-points can move a metal's low modes far: in our tests a denser mesh raised one by half in one metal, and made a large imaginary one real in another.", "An instability that the Fermi surface causes between the calculated wavevectors could be missed, as could a weak one to a uniform strain.", "The Debye temperature is that of a Debye spectrum with the same mean frequency, and can lie far from the usual one, which rests on the sound waves.", "The dispersion's lines are in the reciprocal axes of the conventional cell, and run from Γ up to the wave that doubles the primitive cell. A point with * is interpolated, which is least sure for the lowest branches, and can make a real mode imaginary.", "The values leave out spin–orbit coupling.", "The remaining notes are on the crystal's structure and ground state.", "r²SCAN puts the magnetic metals Cr, Fe and Co too low in energy beside many of their compounds, so this crystal's energy above the hull may be too high."], "caution": "Some of these results are doubtful; see the notes after them.", "structure": {"origin_choice": 2, "cell": {"a": 10.902}, "sites": [["Zn", "8a", 0.125, 0.125, 0.125], ["Co", "16d", 0.5, 0.5, 0.5], ["Te", "32e", 0.2649, 0.2649, 0.2649]], "relaxed_in": "r²SCAN", "starting_structure": "a guess, made by putting other elements into another crystal's structure, and relaxing or resizing it with learned potentials"}, "values": {"has_imaginary_modes": false, "highest_frequency_cm-1": 263, "optical_frequencies_at_gamma_cm-1": [85, 85, 85, 87, 87, 87, 95, 95, 95, 113, 113, 113, 122, 122, 144, 144, 154, 154, 154, 168, 168, 168, 168, 182, 182, 182, 183, 232, 232, 232, 232, 232, 246, 246, 246, 258, 258, 258, 263], "frequencies_at_zone_boundary_cm-1": {"L": [45, 45, 67, 67, 78, 91, 91, 94, 103, 111, 113, 113, 114, 115, 115, 119, 126, 126, 137, 137, 146, 146, 155, 159, 174, 174, 179, 179, 180, 192, 228, 231, 231, 232, 232, 237, 237, 243, 250, 255, 255, 260], "X": [63, 63, 65, 65, 93, 93, 97, 97, 104, 104, 108, 108, 118, 118, 121, 121, 128, 128, 133, 133, 139, 139, 152, 152, 176, 176, 179, 179, 188, 188, 224, 224, 231, 231, 232, 232, 239, 239, 250, 250, 253, 253]}, "dispersion_cm-1": {"(ζ, 0, 0)": {"ζ = 0": [0, 0, 0, 85, 85, 85, 87, 87, 87, 95, 95, 95, 113, 113, 113, 122, 122, 144, 144, 154, 154, 154, 168, 168, 168, 168, 182, 182, 182, 183, 231, 231, 231, 232, 232, 246, 246, 246, 258, 258, 258, 263], "ζ = 1/2*": [37, 37, 57, 78, 78, 89, 93, 93, 94, 97, 97, 104, 113, 118, 118, 124, 126, 138, 141, 146, 146, 147, 156, 162, 172, 172, 181, 181, 184, 188, 229, 229, 230, 232, 232, 241, 243, 243, 254, 254, 256, 258], "ζ = 1": [63, 63, 65, 65, 93, 93, 97, 97, 104, 104, 108, 108, 118, 118, 121, 121, 128, 128, 133, 133, 139, 139, 152, 152, 176, 176, 179, 179, 188, 188, 224, 224, 231, 231, 232, 232, 239, 239, 250, 250, 253, 253]}, "(ζ, ζ, 0)": {"ζ = 0": [0, 0, 0, 85, 85, 85, 87, 87, 87, 95, 95, 95, 113, 113, 113, 122, 122, 144, 144, 154, 154, 154, 168, 168, 168, 168, 182, 182, 182, 183, 231, 231, 231, 232, 232, 246, 246, 246, 258, 258, 258, 263], "ζ = 1/2*": [44, 53, 68, 72, 83, 87, 88, 95, 98, 100, 101, 116, 118, 118, 120, 124, 127, 135, 136, 137, 138, 146, 157, 157, 174, 174, 179, 179, 184, 191, 228, 230, 230, 231, 232, 236, 239, 243, 250, 255, 256, 256], "ζ = 1": [63, 63, 65, 65, 93, 93, 97, 97, 104, 104, 108, 108, 118, 118, 121, 121, 128, 128, 133, 133, 139, 139, 152, 152, 176, 176, 179, 179, 188, 188, 224, 224, 231, 231, 232, 232, 239, 239, 250, 250, 253, 253]}, "(ζ, ζ, ζ)": {"ζ = 0": [0, 0, 0, 85, 85, 85, 87, 87, 87, 95, 95, 95, 113, 113, 113, 122, 122, 144, 144, 154, 154, 154, 168, 168, 168, 168, 182, 182, 182, 183, 231, 231, 231, 232, 232, 246, 246, 246, 258, 258, 258, 263], "ζ = 1/4*": [28, 28, 56, 77, 77, 81, 92, 92, 94, 99, 99, 102, 115, 115, 116, 124, 124, 141, 141, 142, 150, 150, 161, 164, 171, 171, 182, 182, 182, 189, 230, 230, 230, 232, 232, 242, 242, 245, 254, 257, 257, 260], "ζ = 1/2": [45, 45, 67, 67, 78, 91, 91, 94, 103, 111, 113, 113, 114, 115, 115, 119, 126, 126, 137, 137, 146, 146, 155, 159, 174, 174, 179, 179, 180, 192, 228, 231, 231, 232, 232, 237, 237, 243, 250, 255, 255, 260]}}, "density_of_states": {"bin_width_cm-1": 20, "percent_of_modes": [0, 1, 3, 6, 12, 12, 14, 9, 9, 6, 0, 16, 13, 0]}, "mean_frequency_cm-1": 157, "mean_frequency_by_element_cm-1": {"Zn": 137, "Co": 221, "Te": 130}, "debye_temperature_of_the_mean_frequency_K": 301, "widest_gap_cm-1": 32, "branch_groups": [{"branches": 30, "range_cm-1": [0, 192], "kinetic_energy_percent": {"Te": 75, "Zn": 20}}, {"branches": 12, "range_cm-1": [224, 263], "kinetic_energy_percent": {"Co": 86, "Te": 14}}], "zero_point_energy_meV_per_atom": 29.1, "vibrational_free_energy_meV_per_atom": {"50 K": 29, "100 K": 25, "200 K": 4, "298 K": -27, "600 K": -166, "1000 K": -409}, "vibrational_entropy_J_per_K_mol_atoms": {"50 K": 3.7, "100 K": 12.1, "200 K": 25.8, "298 K": 35.0, "600 K": 51.9, "1000 K": 64.5}, "isochoric_heat_capacity_J_per_K_mol_atoms": {"50 K": 7.7, "100 K": 16.5, "200 K": 22.2, "298 K": 23.6, "600 K": 24.6, "1000 K": 24.8}, "isochoric_specific_heat_at_298_K_J_per_g_K": 0.238, "mean_on_site_force_constant_N_per_m": {"Zn": 80, "Co": 178, "Te": 143}, "rms_displacement_along_one_axis_at_298_K_Å": {"Zn": 0.099, "Co": 0.075, "Te": 0.079}, "rms_displacement_along_one_axis_at_0_K_Å": {"Zn": 0.047, "Co": 0.039, "Te": 0.035}}, "ground_state": {"method": "r²SCAN", "program": "dft", "energy_above_hull_meV_per_atom": 71, "magnetic_order": "none"}, "notes_on_the_results": {"notes": ["The zone's boundary is listed only where a wave doubles the cell. The softest mode there has 76% of its kinetic energy on Te and 16% on Co, and moves the atoms mostly across the wavevector.", "It's calculated as a metal, without LO–TO splitting, so if the real crystal has a gap, the top of each band of modes may be too low.", "The remaining notes are on the crystal's structure and ground state.", "Spin–orbit coupling takes the ground state's density of states at the Fermi level from 0.26 to 0.39 per eV per atom."]}, "run_times": {"this_property": ["r²SCAN single point (14 atoms, 128 k-points): 12 s on 4 vCPUs (Intel Xeon).", "r²SCAN single point, 14 runs: from 25 s (14 atoms, 128 k-points) to 1.7 min (28 atoms, 64 k-points) on 16 vCPUs (Intel Xeon), summing to 15 min.", "phonopy, phonon spectrum and thermal properties from given force constants (14 atoms): 1 s on 4 vCPUs (AMD EPYC).", "phonopy, phonon density of states from given force constants (14 atoms): 1 s on 4 vCPUs (AMD EPYC).", "phonopy, phonon dispersion from given force constants (14 atoms): 1 s on 4 vCPUs (AMD EPYC).", "Together these used 4.0 vCPU-hours."]}}